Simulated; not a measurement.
{"formula": "La2AuZn3", "space_group": "Fmmm", "property": "Bader charges", "method": {"name": "r²SCAN, with Bader's analysis of the density", "program": "our DFT code", "known_error": "In our tests on over 100 crystals, our DFT code's and VASP's mean charges of an element differed by 0.01 e in the median, and by about 0.3 e at most, in perchlorates, where our DFT code's match a calculation with all the electrons."}, "notes": ["Sites are numbered by element in the order of the structure's list, and are given only where an element's atoms differ by 0.05 e or more.", "A Bader charge is not an oxidation state: in a salt it's usually smaller, and in an alloy it also counts how the atoms share the space.", "Our own script averages the atoms' charges, and gives any maximum of the density on a bond between two like atoms of a non-metal or metalloid to those atoms.", "Electrons between the atoms, as in an electride, count as an atom's unless the density has a maximum there.", "The values leave out spin–orbit coupling."], "values": {"mean_charges_e": {"La": 1.44, "Au": -1.37, "Zn": -0.5}, "charges_of_unlike_sites_e": {"La1": 1.48, "La2": 1.4, "Zn1": -0.45, "Zn2": -0.53}, "mean_basin_volumes_Å3": {"La": 23.0, "Au": 28.8, "Zn": 21.0}}, "structure": {"cell": {"a": 7.483, "b": 9.215, "c": 15.991}, "sites": [["La", "8f", 0.25, 0.25, 0.25], ["La", "8g", 0.2397, 0, 0], ["Au", "8i", 0, 0, 0.1685], ["Zn", "8i", 0, 0, 0.3373], ["Zn", "16m", 0, 0.2446, 0.4185]], "relaxed_in": "r²SCAN", "starting_structure": "a calculated one from the Alexandria database"}, "ground_state": {"method": "r²SCAN", "program": "our DFT code", "energy_above_hull_meV_per_atom": 16, "magnetic_order": "none"}, "run_times": {"this_property": ["Our DFT code, r²SCAN single point with Bader charges (12 atoms, 320 k-points): 17 s on 16 vCPUs (AMD EPYC)."]}}